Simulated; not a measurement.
{"formula": "C15H11NO2S6", "space_group": "P-1", "property": "spin–orbit splittings at the band edges", "method": {"name": "r²SCAN with spin–orbit coupling", "program": "dft", "known_error": "In our tests on 11 semiconductors with no atom heavier than tellurium, r²SCAN's split-off energies were typically 5% under the measured ones (in Carrier and Wei, arXiv:cond-mat/0403409), while its gaps are usually too narrow, and its spin splittings have had only one test against measurement (Sakano et al., arXiv:1205.3005)."}, "notes": ["The bands, and so the gap, were made self-consistent with spin–orbit coupling, with no atom moved.", "The crystal has an inversion, which with time reversal keeps every level twofold, so no band's spins are split.", "Coordinates of k are in the reciprocal axes of the conventional cell."], "caution": "The crystal's structure or ground state is in some doubt; see the notes after the results.", "values": {"r²SCAN_gap_without_the_coupling_eV": 1.77, "r²SCAN_gap_with_the_coupling_eV": 1.77, "valence_top_at": "near k = (−0.1, 0.56, 0.27)", "conduction_bottom_at": "zone-boundary point k = (0, 0, 0.5)", "valence_spin_splitting_meV": 0, "valence_spin_splitting_coefficient_α_eV_Å": 0, "conduction_spin_splitting_meV": 0, "conduction_spin_splitting_coefficient_α_eV_Å": 0}, "structure": {"cell": {"a": 8.15, "b": 10.377, "c": 11.445, "alpha": 63.5, "beta": 87.96, "gamma": 72.67}, "sites": [["C", "2i", 0.0093, 0.1732, 0.0608], ["C", "2i", 0.1097, 0.3172, 0.1902], ["C", "2i", 0.1203, 0.2051, 0.7897], ["C", "2i", 0.1475, 0.1506, 0.6973], ["C", "2i", 0.19, 0.1658, 0.0194], ["C", "2i", 0.2161, 0.1162, 0.9132], ["C", "2i", 0.2118, 0.3707, 0.0968], ["C", "2i", 0.2323, 0.8871, 0.4929], ["C", "2i", 0.2702, 0.4433, 0.2744], ["C", "2i", 0.2729, 0.6801, 0.4556], ["C", "2i", 0.3025, 0.5256, 0.3302], ["C", "2i", 0.3346, 0.9768, 0.9367], ["C", "2i", 0.3514, 0.9322, 0.8381], ["C", "2i", 0.3599, 0.7404, 0.3537], ["C", "2i", 0.4014, 0.8951, 0.4362], ["H", "2i", -0.0027, 0.0591, 0.1036], ["H", "2i", 0.0265, 0.3153, 0.7646], ["H", "2i", 0.0885, 0.7522, 0.0239], ["H", "2i", 0.0743, 0.2182, 0.6006], ["H", "2i", 0.1234, 0.9658, 0.4169], ["H", "2i", 0.2242, 0.9129, 0.5758], ["H", "2i", 0.2875, 0.0874, 0.1038], ["H", "2i", 0.4116, 0.9024, 0.0311], ["H", "2i", 0.4103, 1.0092, 0.3987], ["H", "2i", 0.4415, 0.8228, 0.8554], ["H", "2i", 0.5114, 0.8137, 0.5101], ["O", "2i", 0.2204, 0.7355, 0.5425], ["O", "2i", 0.4132, 0.8622, 0.3256], ["N", "2i", 0.2602, 0.0165, 0.7196], ["S", "2i", 0.0469, 0.7639, 0.8127], ["S", "2i", 0.1417, 0.3242, 0.3384], ["S", "2i", 0.2284, 0.5151, 0.4788], ["S", "2i", 0.224, 0.3522, 0.953], ["S", "2i", 0.3633, 0.4409, 0.135], ["S", "2i", 0.4289, 0.645, 0.2589]], "relaxed_in": "r²SCAN+rVV10", "starting_structure": "a measured one from the Crystallography Open Database"}, "ground_state": {"method": "r²SCAN+rVV10", "program": "dft", "energy_above_hull_meV_per_atom": 306, "magnetic_order": "none"}, "notes_on_the_results": {"notes": ["Without the coupling, neither edge is a threefold level that lies clear of the other bands, so no split-off energy is given.", "The remaining notes are on the crystal's structure and ground state.", "Its volume ends 6% smaller than in the measured structure from which it began. The calculation leaves out thermal and zero-point expansion.", "In our tests on crystals of molecules, so narrow a gap in r²SCAN+rVV10 was typically 25 to 40% narrower than HSE06's, which may itself be too narrow."]}, "run_times": {"this_property": ["r²SCAN single point, 2 runs (70 atoms): 11 s (12 k-points) and 50 s (60 k-points) on 16 vCPUs (Intel Xeon).", "r²SCAN single point with band energies, 3 runs (70 atoms, 12 k-points): from 41 s (bands at 60 k-points) to 1.7 min (bands at 111 k-points) on 16 vCPUs (Intel Xeon), summing to 3.3 min.", "r²SCAN+SOC single point with band energies (70 atoms, 12 k-points, with a search for the band edges over many further k-points): 47 s on 16 vCPUs (Intel Xeon).", "Together these used 81 vCPU-minutes."]}}